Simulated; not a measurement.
{"formula": "EuFe4P12", "space_group": "Im-3", "property": "magnetic ordering temperature, exchange couplings and magnons", "method": {"name": "r²SCAN+U (U = 5.4 eV on Eu) linear response, with a classical Monte Carlo", "program": "The DFT code and UppASD 6.0.2"}, "notes": ["The spins are turned slightly, with all the electrons free to relax, and the energy is mapped on E = −Σ J e·e over pairs of unit vectors, so a positive J favours parallel spins.", "The Curie–Weiss temperature is much rougher than an ordering temperature, and can have the wrong sign where couplings compete.", "A coupling's neighbours are the number of such pairs that an atom of its first site has, on average.", "The remaining notes are on the crystal's structure and ground state.", "r²SCAN puts Eu's filled 4f levels too high, which narrows the gap of a compound of divalent Eu or closes it, and its volume can be 5% too small.", "r²SCAN can give a metal moments that are too large, or that the real one lacks, and can choose the wrong order."], "caution": "Some of these results are doubtful; see the notes after them.", "structure": {"cell": {"a": 7.79}, "sites": [["Eu", "2a", 0, 0, 0], ["Fe", "8c", 0.25, 0.25, 0.25], ["P", "24g", 0, 0.1496, 0.3527]], "relaxed_in": "r²SCAN", "starting_structure": "a calculated one from the Materials Project"}, "values": {"curie_temperature_K": 211, "mean_field_temperature_K": 260, "curie_weiss_temperature_K": -17, "model_keeps_the_order": true, "magnon_bandwidth_meV": 280, "spin_wave_stiffness_meV_Å2": 589, "exchange_stiffness_pJ_per_m": 5.2, "mean_spins_with_what_they_induce_μB": {"Eu": 6.66, "Fe": 0.36}, "chief_couplings": [{"pair": "Eu–Fe", "distance_Å": 3.37, "neighbours": 8, "spins": "opposed", "J_meV": -10.1}, {"pair": "Eu–Fe", "distance_Å": 6.46, "neighbours": 24, "spins": "opposed", "J_meV": -1.1}, {"pair": "Eu–Fe", "distance_Å": 8.49, "neighbours": 24, "spins": "opposed", "J_meV": -0.23}, {"pair": "Fe–Fe", "distance_Å": 3.89, "neighbours": 6, "spins": "parallel", "J_meV": -1.2}, {"pair": "Fe–Fe", "distance_Å": 5.51, "neighbours": 12, "spins": "parallel", "J_meV": 0.7}, {"pair": "Fe–Fe", "distance_Å": 6.75, "neighbours": 2, "spins": "parallel", "J_meV": 1.5}, {"pair": "Fe–Fe", "distance_Å": 6.75, "neighbours": 6, "spins": "parallel", "J_meV": 0.4}, {"pair": "Eu–Eu", "distance_Å": 6.75, "neighbours": 8, "spins": "parallel", "J_meV": 0.7}]}, "measured": ["Measured: Curie temperature 100 K (approximate).", "Measured: Curie temperature 100 K (filled skutterudite, approximate value)."], "ground_state": {"method": "r²SCAN", "program": "dft", "energy_above_hull_meV_per_atom": 0, "magnetic_order": "ferrimagnetic"}, "notes_on_the_results": {"notes": ["Europium's couplings are weak, so they can be sensitive to the PAW data, to the U, and to the orbitals on which that acts, which here are orthogonalised pseudo-atomic ones.", "In this calculation it is a metal.", "All of one atom's couplings add up to: Eu +121, Fe +41.7 meV. In such a sum each counts as positive where it favours this order. The model fades them out between 12 and 24 Å, and each sum is of the faded ones, though the chief couplings are given whole. In the model, parallel spins lie 45 meV per spin above this order, with the structure held.", "In the model this order is stable against every small turn, so no spiral, canting or other order lies lower.", "Pairs with the small moments of Fe carry 97% of the couplings. Such moments change their size as they turn, which the model leaves out, so the temperatures are rough. In a ferrimagnet the Curie–Weiss temperature describes only the susceptibility far above the transition, and says little about the transition itself.", "The magnons are from linear spin-wave theory without anisotropy. The higher magnons would be broadened by the electrons' spin flips.", "The response is on a k-mesh of 512 points, with a smearing of 0.1 eV.", "A metal's distant couplings converge slowly. In our test on 142 metals of up to 16 atoms, by the force theorem, a k-mesh 1.5 times as fine, with the couplings faded out by 36 Å, changed the mean-field temperature by a median 1%. It changed those stiffnesses and magnon speeds that we would give as values by a median 3%, and one in ten by over 14%, and it reversed the order's stability against small turns in 9 of the metals."]}, "run_times": {"this_property": ["r²SCAN+U single point (17 atoms, 4×4×4 k-mesh, spin-polarised, light settings): 9 s on 4 vCPUs (AMD EPYC).", "r²SCAN+U single point with exchange couplings (17 atoms, 8×8×8 k-mesh, spin-polarised): 15 min on 8 vCPUs (Intel Xeon).", "UppASD, classical Heisenberg Monte Carlo temperature scan with the model's ground state and spin waves (5 spins and 2,993 couplings per cell, supercells of some thousands of spins): 8.1 min on 2 vCPUs (AMD EPYC).", "Together these used 2.3 vCPU-hours."]}}